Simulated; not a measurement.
{"formula": "Mg2V2O7", "space_group": "P-1", "property": "core-level shift in X-ray photoemission", "of": {"line": "V 2p", "reference": "vanadium, in space group 229"}, "method": {"name": "r²SCAN without spin–orbit coupling, with a core electron taken out of one atom in a supercell of 88 atoms, and the valence electrons relaxed (ΔSCF). Our own script subtracts the reference crystal's result", "program": "VASP 6.6.1, with our DFT code and pydefect 0.10.1 for a charged supercell's images", "known_error": "In our tests on 16 lines of oxides with a gap, 11 shifts were 0.4 to 1.5 eV above the measured ones, by 1.1 on average, and the others, which were Ti's and those of the narrow-gap Bi₂O₂Se, were up to 0.8 below them."}, "notes": ["The hole leaves the supercell charged. The screening part includes a correction of +0.54 eV for its periodic images, with the electrons' permittivity of 3.5 to 4.1 that our DFT code gives in r²SCAN.", "Counted from the valence band's top, as the known error's measurements of such crystals are too, a shift tells as much of that top as of the atom's charge. Counted from the Fermi level, as most spectra are, the line would lie higher by up to that top's real distance from the conduction band. The top is r²SCAN's, whose error differs between kinds of state, so a small shift between two crystals with unlike tops may be the functional's.", "The sites of V are numbered as the structure lists them, and a value without a site is the mean over its atoms.", "A positive shift is a higher binding energy than the reference's. The initial-state part is from the level's depth in the ground state, and the screening part is positive where the hole is screened less well than in the reference. Satellites, vibrations and surfaces are left out.", "The level's depth is from the crystal's own cell, and the screening part from two runs of the supercell with the same settings, with the hole and without. There the hole's atom is a species of its own, and the others may have softer PAW files.", "The reference was calculated at its measured structure.", "The remaining notes are on the crystal's structure and ground state.", "A real form can lie above another if it is made at high pressure or temperature. DFT can also misrank two forms, as r²SCAN puts rutile above anatase, and hcp Co above bcc.", "In our tests on thirteen oxides of pentavalent V, the gap in r²SCAN was from 13% narrower than the measured one to 30% wider, and more often wider."], "structure": {"cell": {"a": 4.93, "b": 5.407, "c": 10.593, "alpha": 101.01, "beta": 102.38, "gamma": 98.56}, "sites": [["Mg", "2i", 0.012, 0.2896, 0.084], ["Mg", "2i", 0.0738, 0.2869, 0.5832], ["V", "2i", 0.3575, 0.2905, 0.8634], ["V", "2i", 0.4621, 0.1524, 0.3598], ["O", "2i", 0.1325, 0.4599, 0.7863], ["O", "2i", 0.1925, 0.0784, 0.933], ["O", "2i", 0.2095, 0.0543, 0.4379], ["O", "2i", 0.2642, 0.6147, 0.5402], ["O", "2i", 0.2929, 0.5813, 0.0449], ["O", "2i", 0.317, 0.2636, 0.2345], ["O", "2i", 0.3981, 0.1193, 0.7096]], "relaxed_in": "r²SCAN", "starting_structure": "a measured one from the Crystallography Open Database"}, "values": {"binding_energy_from_the_valence_band_top_eV": 514.52, "binding_energy_shift_eV": 2.42, "initial_state_part_eV": 0.34, "screening_part_eV": 2.08, "binding_energy_from_the_valence_band_top_by_site_eV": {"V1": 514.71, "V2": 514.33}, "binding_energy_shift_by_site_eV": {"V1": 2.61, "V2": 2.23}, "initial_state_part_by_site_eV": {"V1": 0.63, "V2": 0.06}, "screening_part_by_site_eV": {"V1": 1.98, "V2": 2.18}, "counted_from": "the valence band's top", "reference_counted_from": "the Fermi level"}, "ground_state": {"method": "r²SCAN", "program": "our DFT code", "energy_above_hull_meV_per_atom": 9, "magnetic_order": "none"}, "notes_on_the_results": {"notes": ["The remaining notes are on the crystal's structure and ground state.", "The crystal lies 9 meV per atom above another structure of this formula, a measured one (COD 9009746) in space group P2_1/c."]}, "run_times": {"this_property": ["Our DFT code, r²SCAN DFPT permittivity and Born charges with their ground state (22 atoms, 40 k-points, further k-points of its own for the field's response): 9 s on 16 vCPUs (AMD EPYC).", "pydefect, image-charge correction: 3 s on 4 vCPUs (AMD EPYC).", "Its runs, timed or not, include those on its reference."]}}